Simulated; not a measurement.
{"formula": "KMnSnCl5", "space_group": "C2/c", "property": "altermagnetism and spin splitting", "method": {"name": "r²SCAN+U+rVV10 (U = 1.7 eV on Mn)", "program": "dft", "known_error": "Its classing of a given order agreed with a second analysis for all 137 antiferromagnets in our tests, so it is as sure as the calculated order and structure."}, "notes": ["These values belong to the calculated collinear order, which may well not be the real one, and another order would have others.", "The values leave out spin–orbit coupling.", "The remaining notes are on the crystal's structure and ground state.", "In our tests on five chlorides and bromides, the gap in r²SCAN with a U was up to 1.5 eV too narrow.", "r²SCAN+U+rVV10 can choose the wrong magnetic order, or give one to a crystal that really has none."], "structure": {"cell": {"a": 8.874, "b": 12.182, "c": 9.656, "beta": 112.6}, "sites": [["K", "4e", 0, 0.3548, 0.25], ["Mn", "4e", 0, 0.6828, 0.25], ["Sn", "4a", 0, 0, 0], ["Cl", "4e", 0, 0.1042, 0.25], ["Cl", "8f", 0.1335, 0.2073, 0.6305], ["Cl", "8f", 0.1695, 0.4338, 0.947]], "relaxed_in": "r²SCAN+U+rVV10 (U = 1.7 eV on Mn)", "starting_structure": "a calculated one from the Alexandria database"}, "values": {"is_altermagnet": false, "largest_spin_moment_within_a_sphere_μB": 4.33}, "ground_state": {"method": "r²SCAN+U+rVV10", "program": "dft", "energy_above_hull_meV_per_atom": 83, "magnetic_order": "antiferromagnetic"}, "notes_on_the_results": {"notes": ["In the calculated order, spins are opposed in all of the Mn–Mn pairs at 5.40 Å and in all at 6.57 Å. The real crystal's pattern can be another.", "It isn't an altermagnet, since an inversion takes one spin's atoms to the other's, which makes the two spins' bands the same at every k-point. None of the orders that were searched is one."]}}